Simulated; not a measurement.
{"formula": "KAuTe", "space_group": "Pmma", "property": "spin–orbit splittings at the band edges", "method": {"name": "r²SCAN with spin–orbit coupling", "program": "dft", "known_error": "In our tests on 11 semiconductors with no atom heavier than tellurium, r²SCAN's split-off energies were typically 5% under the measured ones (in Carrier and Wei, arXiv:cond-mat/0403409), while its gaps are usually too narrow, and its spin splittings have had only one test against measurement (Sakano et al., arXiv:1205.3005)."}, "notes": ["The bands, and so the gap, were made self-consistent with spin–orbit coupling, with no atom moved.", "The crystal has an inversion, which with time reversal keeps every level twofold, so no band's spins are split.", "The remaining notes are on the crystal's structure and ground state.", "Without spin–orbit coupling, a narrow gap in r²SCAN+rVV10 of a compound of Sb, Te, Hg or Tl can be too wide as well as too narrow.", "With spin–orbit coupling a gap in r²SCAN+rVV10 is usually too narrow, so it needn't be nearer the real one than the gap without."], "values": {"r²SCAN_gap_without_the_coupling_eV": 0.96, "r²SCAN_gap_with_the_coupling_eV": 0.84, "valence_top_at": "Γ", "conduction_bottom_at": "Γ", "valence_spin_splitting_meV": 0, "valence_spin_splitting_coefficient_α_eV_Å": 0, "conduction_spin_splitting_meV": 0, "conduction_spin_splitting_coefficient_α_eV_Å": 0}, "structure": {"cell": {"a": 5.705, "b": 4.791, "c": 7.206}, "sites": [["K", "2e", 0.25, 0, 0.294], ["Au", "2b", 0, 0.5, 0], ["Te", "2f", 0.25, 0.5, 0.6937]], "relaxed_in": "r²SCAN+rVV10", "starting_structure": "a calculated one from the Alexandria database"}, "ground_state": {"method": "r²SCAN+rVV10", "program": "dft", "energy_above_hull_meV_per_atom": 13, "magnetic_order": "none"}, "notes_on_the_results": {"notes": ["Without the coupling, neither edge is a threefold level that lies clear of the other bands, so no split-off energy is given.", "The remaining notes are on the crystal's structure and ground state.", "The crystal lies 13 meV per atom above another structure of this formula, a measured one (COD 1510208) in space group P6_3/mmc."]}, "run_times": {"this_property": ["r²SCAN single point, 2 runs (6 atoms): 8 s (48 k-points) and 15 s (200 k-points) on 4 vCPUs (Intel Xeon).", "r²SCAN single point with band energies, 2 runs (6 atoms, 120 k-points): 14 s (bands at 14 k-points) and 20 s (bands at 138 k-points) on 4 vCPUs (Intel Xeon).", "r²SCAN+SOC single point with band energies (6 atoms, 72 k-points, with a search for the band edges over many further k-points): 12 s on 16 vCPUs (Intel Xeon).", "Together these used 7.0 vCPU-minutes."]}}